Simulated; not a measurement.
{"formula": "CdAl2Te4", "space_group": "I-4", "property": "Raman spectrum", "method": {"name": "harmonic modes at Γ, from force constants by displacements in r²SCAN+rVV10, and Born charges and Raman tensors by perturbation theory in r²SCAN, with Placzek's formula for a powder's areas at 532 nm and 300 K, off resonance", "program": "The DFT code, with our own scripts for the modes, their symmetries and their areas", "known_error": "In our tests on 40 insulators, half of 110 measured Raman lines were met within 1.4%, and nine in ten within 7%; the line of largest area was the one that is measured strongest in 8 of 10 crystals (whose spectra we took from memory), and no efficiency was set against a measured one."}, "notes": ["Strongest means of largest area. Widths aren't calculated, and a narrow line may stand taller.", "Only a few kinds of bond are examined in naming a mode's motion, so it may also stretch others.", "The values leave out spin–orbit coupling.", "The remaining notes are on the crystal's structure and ground state.", "The gap in r²SCAN+rVV10 is typically 20 to 30% too narrow, by our tests.", "With spin–orbit coupling a gap in r²SCAN+rVV10 is usually too narrow, so it needn't be nearer the real one than the gap without."], "caution": "Some of these results are doubtful; see the notes after them.", "structure": {"cell": {"a": 6.193, "c": 11.782}, "sites": [["Cd", "2a", 0, 0, 0], ["Al", "2b", 0, 0, 0.5], ["Al", "2c", 0, 0.5, 0.25], ["Te", "8g", 0.2261, 0.2455, 0.6378]], "relaxed_in": "r²SCAN+rVV10", "starting_structure": "a calculated one from the Materials Project"}, "values": {"lines_allowed_by_symmetry": 13, "strongest_line_cm-1": 102, "strongest_line_percent_of_area": 57, "strongest_line_efficiency_1e-9_per_cm_per_sr": 4100, "total_efficiency_1e-9_per_cm_per_sr": 7300, "lines": [{"frequency_cm-1": 53, "symmetry": "E", "area_percent_of_strongest": 41, "kinetic_energy_and_motion": "Te 66%, Cd 31%"}, {"frequency_cm-1": 67, "symmetry": "B", "area_percent_of_strongest": 6, "kinetic_energy_and_motion": "Te 47%, Cd 45%"}, {"frequency_cm-1": 86, "symmetry": "E", "area_percent_of_strongest": 16, "kinetic_energy_and_motion": "Te 84%"}, {"frequency_cm-1": 96, "symmetry": "B", "area_percent_of_strongest": 6, "kinetic_energy_and_motion": "Te 92%"}, {"frequency_cm-1": 102, "symmetry": "A", "area_percent_of_strongest": 100, "kinetic_energy_and_motion": "Te 100%"}, {"frequency_cm-1": 131, "symmetry": "A", "area_percent_of_strongest": "<1", "kinetic_energy_and_motion": "Te 100%"}, {"frequency_cm-1": 141, "symmetry": "E", "area_percent_of_strongest": 2, "kinetic_energy_and_motion": "Te 51%, Cd 48%"}, {"frequency_cm-1": 146, "symmetry": "A", "area_percent_of_strongest": 2, "kinetic_energy_and_motion": "Te 100%"}, {"frequency_cm-1": 155, "symmetry": "B", "area_percent_of_strongest": 2, "kinetic_energy_and_motion": "Te 62%, Cd 37%"}, {"frequency_cm-1": 265, "symmetry": "B", "area_percent_of_strongest": "<1", "kinetic_energy_and_motion": "Al 84%, Te 16%; stretches Al–Te"}, {"frequency_cm-1": 289, "symmetry": "E", "area_percent_of_strongest": "<1", "kinetic_energy_and_motion": "Al 86%; stretches Al–Te"}, {"frequency_cm-1": 321, "symmetry": "E", "area_percent_of_strongest": "<1", "kinetic_energy_and_motion": "Al 91%; stretches Al–Te"}, {"frequency_cm-1": 331, "symmetry": "B", "area_percent_of_strongest": "<1", "kinetic_energy_and_motion": "Al 91%; stretches Al–Te"}], "optical_modes_by_where_symmetry_allows_them": {"Raman": "3A", "Raman and infrared": "5B + 5E"}, "mean_electronic_permittivity": 7.16}, "ground_state": {"method": "r²SCAN+rVV10", "program": "dft", "energy_above_hull_meV_per_atom": 0, "magnetic_order": "none"}, "notes_on_the_results": {"notes": ["In the vibration at 102 cm⁻¹, with the largest move of an atom taken as 0.1 Å, the first-order changes of length include +0.03 to +0.04 Å for Al–Te (2.63 Å long) and +0.04 Å for Cd–Te (2.83 Å long).", "With a least direct gap of only 2.22 eV in r²SCAN+rVV10, the Raman strengths are rough, and in our test a gap of 1.2 eV gave ZnO the wrong strongest line. They grow fast as a gap narrows, so any error in the gap shows in them, and a laser of 2.33 eV that is near the real gap, or above it, gives other strengths, by resonance.", "Polar modes are given at their transverse frequencies, with only the Raman area that is scattered within about 15 cm⁻¹ of those. Their longitudinal and oblique waves scatter at other frequencies, up to 338 cm⁻¹, and are left out of the lines, the total and the shares.", "A separate calculation of its harmonic spectrum, by frozen waves, found no imaginary mode at its own wavevectors."]}, "run_times": {"this_property": ["r²SCAN+rVV10 finite-difference Γ-point phonons with their ground state (7 atoms, 75 k-points): 1.8 min on 4 vCPUs (Intel Xeon 6975P-C).", "r²SCAN DFPT permittivity and Born charges with their ground state (7 atoms, 75 k-points, 7×7×7 k-mesh for the density and further k-points of its own for the field's response): 80 s on 4 vCPUs (AMD EPYC 9R45).", "r²SCAN DFPT Raman tensors and χ⁽²⁾ with their ground state (7 atoms, 4×4×4 k-mesh, 6×6×6 k-mesh for the density and further k-points of its own for the field's response): 12 s on one H100 GPU.", "Together these used 13 vCPU-minutes and 12 s of an H100."]}}